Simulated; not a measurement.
{"material": "Sb(0001) on CeO₂(110) (fluorite structure)", "family": "metal films on oxides and halides", "design": {"metal": "Sb(0001)", "substrate": "CeO2(110)"}, "interface": "Sb(0001) on CeO₂(110) (fluorite structure)", "metal_structure": "α-arsenic", "model": "A clean film on a clean face, at 0 K. It is strained to a common cell with at least six of its atoms to a layer, and never to a smaller one or a multiple of that, even where the two lattices match, so it usually meets the face at many different sites. The work of adhesion is the work to part them, or twice the metal's surface energy if that is less. The contact angle follows from it by the Young–Dupré equation.", "method": "r²SCAN+rVV10 with PAW at 450 eV, in the DFT code. The learned potential PET-MAD searched for the face's reconstruction and the film's placing, and DFT relaxed the lowest that it found, with the ceramic's lower half held and the film's outer layers rigid. There is no dipole correction. Each material's crystal and surface energy, and an insulator's band edges, were calculated once beforehand, and aren't among this design's timed runs.", "check_against_measurements": {"summary": "The work of adhesion was compared with published wetting, mostly read at second hand (Harding 1970, Ogino 1973, Li 1992, Gladkikh 2015, and others). Nearly all is of liquid drops, whose works were divided by 0.78, the median ratio of the liquids' measured tensions to the calculated surface energies. On 46 pairs, changes were 0.73 J/m² off, against 0.84 for predicting none, but changes of substrate alone were no better than predicting none, and Fe, Co and Ni on silica came out about 1 J/m² too low. So the least change is supported only for a change of metal. A single contact angle, fitted to all pairs, does better, at 0.60. Pairs that reacted in the laboratory were left out, though some are allowed here, such as Ti on MgO. The angle was not scored, and the height and the barrier are unchecked. Three pairs that were found later, on Y₂O₃ and BaTiO₃, were missed by 0.4 to 0.6 J/m², and leave those figures nearly as they are. Only 16 of the listed crystals were compared, so the rest are unchecked, as are films of Sb, Bi and compounds.", "properties": {"work of adhesion": {"bar": "missed, with an error in a change of 0.73 J/m² where at most 0.45 was allowed, and 73% of signs right where 80% were needed", "least_change_taken_as_resolved": "0.8 J/m²"}}, "failed": {"a work of adhesion's change between two substrates": "an error in a change of 0.68 J/m², against a bar of 0.45 and 0.60 for predicting no change"}}, "warnings": ["There is no Hubbard U, and no spin unless the metal is a magnet, so electrons that pass to the oxide's cations are poorly described."], "work_of_adhesion_J_per_m2": 0.41, "work_to_part_J_per_m2": 0.41, "work_to_part_before_sides_relax_J_per_m2": 0.43, "work_to_part_by_PET_MAD_J_per_m2": 0.32, "given_back_as_sides_relax_J_per_m2": {"film": 0.01, "ceramic": 0.0}, "contact_angle_degrees": 69, "metal_surface_energy_J_per_m2": 0.3, "ceramic_surface_energy_mean_of_both_faces_J_per_m2": 1.46, "in_the_top_angstrom_of_a_cell_of_the_bare_face": "2 O and 1 Ce", "area_angstrom2": 124.7, "film_principal_strains": [0.0228, -0.0605], "angle_as_laid_between_film_shortest_in_plane_bond_and_face_shortest_repeat_degrees": 27.9, "k_mesh": [3, 2, 1], "electron_barrier_with_HSE06_edges_eV": 1.77, "ceramic_HSE06_gap_on_its_mesh_eV": 3.7, "barrier_range_over_the_middle_atoms_eV": 0.2, "barrier_definition": "The bulk's HSE06 conduction edge, lined up on the electrostatic potential at the slab's middle atoms, less the slab's r²SCAN+rVV10 Fermi level. The range is the span of those atoms' line-ups. That span is between single sites of a thin, relaxed slab, and isn't the mean's error. In 173 test designs the innermost atoms alone moved the mean by at most about 0.25 eV.", "bulk_HSE06_and_r2SCAN_edges_seconds_on_16_CPUs": 5, "crystals": ["Sb is indexed in R-3m, with a = 4.328 Å, c = 11.344 Å, as DFT relaxed it. It started from the Crystallography Open Database's entry 9009655, which PET-MAD relaxed first."], "structure_relaxed_by_PET_MAD": {"cell_angstrom": [[7.666, 0.0, 0.0], [0.0, 16.263, 0.0], [0.0, 0.0, 31.135]], "elements": ["Ce", "Ce", "Ce", "Ce", "Ce", "Ce", "O", "O", "O", "O", "O", "O", "O", "O", "O", "O", "O", "O", "Ce", "Ce", "Ce", "Ce", "Ce", "Ce", "O", "O", "O", "O", "O", "O", "O", "O", "O", "O", "O", "O", "Ce", "Ce", "Ce", "Ce", "Ce", "Ce", "O", "O", "O", "O", "O", "O", "O", "O", "O", "O", "O", "O", "Ce", "Ce", "Ce", "Ce", "Ce", "Ce", "O", "O", "O", "O", "O", "O", "O", "O", "O", "O", "O", "O", "Ce", "Ce", "Ce", "Ce", "Ce", "Ce", "O", "O", "O", "O", "O", "O", "O", "O", "O", "O", "O", "O", "Sb", "Sb", "Sb", "Sb", "Sb", "Sb", "Sb", "Sb", "Sb", "Sb", "Sb", "Sb", "Sb", "Sb", "Sb", "Sb", "Sb", "Sb", "Sb", "Sb", "Sb", "Sb", "Sb", "Sb", "Sb", "Sb", "Sb", "Sb", "Sb", "Sb", "Sb", "Sb", "Sb", "Sb", "Sb", "Sb", "Sb", "Sb", "Sb", "Sb", "Sb", "Sb", "Sb", "Sb", "Sb", "Sb", "Sb", "Sb"], "positions_angstrom": [[1.916, 2.711, 5.626], [1.916, 8.132, 5.626], [1.916, 13.553, 5.626], [5.749, 2.711, 5.626], [5.749, 8.132, 5.626], [5.749, 13.553, 5.626], [0.002, 1.43, 5.5], [0.002, 6.851, 5.5], [0.002, 12.272, 5.5], [3.835, 1.43, 5.5], [3.835, 6.851, 5.5], [3.835, 12.272, 5.5], [0.0, 3.998, 5.504], [0.0, 9.419, 5.504], [0.0, 14.84, 5.504], [3.834, 3.998, 5.504], [3.834, 9.419, 5.504], [3.834, 14.84, 5.504], [0.001, -0.0, 7.311], [0.001, 5.421, 7.311], [0.001, 10.842, 7.311], [3.834, -0.0, 7.311], [3.834, 5.421, 7.311], [3.834, 10.842, 7.311], [1.917, 4.057, 7.382], [1.917, 9.478, 7.382], [1.917, 14.899, 7.382], [5.75, 4.057, 7.382], [5.75, 9.478, 7.382], [5.75, 14.899, 7.382], [1.917, 1.362, 7.381], [1.917, 6.783, 7.381], [1.917, 12.204, 7.381], [5.75, 1.362, 7.381], [5.75, 6.783, 7.381], [5.75, 12.204, 7.381], [1.917, 2.71, 9.304], [1.917, 8.132, 9.304], [1.917, 13.552, 9.304], [5.75, 2.71, 9.304], [5.75, 8.132, 9.304], [5.75, 13.552, 9.304], [0.0, 1.355, 9.305], [0.0, 6.776, 9.305], [0.0, 12.197, 9.305], [3.833, 1.355, 9.305], [3.833, 6.776, 9.305], [3.833, 12.197, 9.305], [0.0, 4.066, 9.305], [0.0, 9.487, 9.305], [0.0, 14.908, 9.305], [3.833, 4.066, 9.305], [3.833, 9.487, 9.305], [3.833, 14.908, 9.305], [7.671, 16.265, 11.339], [7.662, 5.422, 11.332], [7.662, 10.844, 11.331], [3.832, 16.265, 11.336], [3.834, 5.422, 11.334], [3.834, 10.844, 11.334], [1.92, 4.05, 11.252], [1.912, 9.482, 11.225], [1.911, 14.902, 11.232], [5.742, 4.063, 11.22], [5.749, 9.474, 11.245], [5.756, 14.896, 11.247], [1.912, 1.36, 11.23], [1.913, 6.781, 11.224], [1.921, 12.212, 11.25], [5.757, 1.366, 11.245], [5.75, 6.788, 11.243], [5.744, 12.199, 11.218], [1.916, 2.697, 13.017], [1.91, 8.134, 12.991], [1.917, 13.57, 13.018], [5.749, 2.731, 13.006], [5.75, 8.133, 13.025], [5.75, 13.536, 13.006], [7.629, 4.004, 13.098], [7.666, 9.42, 13.106], [7.692, 14.841, 13.125], [3.861, 4.002, 13.119], [3.821, 9.421, 13.102], [3.808, 14.843, 13.101], [7.696, 1.422, 13.126], [7.668, 6.841, 13.107], [7.633, 12.258, 13.098], [3.81, 1.419, 13.1], [3.826, 6.841, 13.102], [3.865, 12.26, 13.119], [1.495, 4.046, 16.245], [5.321, 2.032, 16.324], [1.491, 8.128, 16.352], [5.325, 6.091, 16.14], [1.492, 12.211, 16.238], [5.326, 10.164, 16.142], [1.482, 16.26, 16.113], [5.32, 14.224, 16.326], [6.666, 4.103, 17.773], [2.786, 1.992, 17.777], [6.59, 8.126, 17.757], [2.876, 6.064, 17.762], [6.666, 12.153, 17.771], [2.874, 10.194, 17.76], [6.719, 16.259, 17.77], [2.783, 14.262, 17.777], [4.301, 4.066, 20.343], [0.468, 2.033, 20.343], [4.301, 8.131, 20.343], [0.468, 6.098, 20.343], [4.301, 12.197, 20.343], [0.468, 10.164, 20.343], [4.301, 16.263, 20.343], [0.468, 14.23, 20.343], [1.746, 4.066, 21.853], [5.579, 2.033, 21.853], [1.746, 8.131, 21.853], [5.579, 6.098, 21.853], [1.746, 12.197, 21.853], [5.579, 10.164, 21.853], [1.746, 16.263, 21.853], [5.579, 14.23, 21.853], [6.857, 4.066, 24.124], [3.024, 2.033, 24.124], [6.857, 8.131, 24.124], [3.024, 6.099, 24.124], [6.857, 12.197, 24.124], [3.024, 10.164, 24.124], [6.857, 16.263, 24.124], [3.024, 14.23, 24.124], [4.301, 4.066, 25.635], [0.468, 2.033, 25.635], [4.301, 8.131, 25.635], [0.468, 6.098, 25.635], [4.301, 12.197, 25.635], [0.468, 10.164, 25.635], [4.301, 16.263, 25.635], [0.468, 14.23, 25.635]]}, "structure_relaxed_by_DFT": {"cell_angstrom": [[7.666, 0.0, 0.0], [0.0, 16.263, 0.0], [0.0, 0.0, 31.135]], "elements": ["Ce", "Ce", "Ce", "Ce", "Ce", "Ce", "O", "O", "O", "O", "O", "O", "O", "O", "O", "O", "O", "O", "Ce", "Ce", "Ce", "Ce", "Ce", "Ce", "O", "O", "O", "O", "O", "O", "O", "O", "O", "O", "O", "O", "Ce", "Ce", "Ce", "Ce", "Ce", "Ce", "O", "O", "O", "O", "O", "O", "O", "O", "O", "O", "O", "O", "Ce", "Ce", "Ce", "Ce", "Ce", "Ce", "O", "O", "O", "O", "O", "O", "O", "O", "O", "O", "O", "O", "Ce", "Ce", "Ce", "Ce", "Ce", "Ce", "O", "O", "O", "O", "O", "O", "O", "O", "O", "O", "O", "O", "Sb", "Sb", "Sb", "Sb", "Sb", "Sb", "Sb", "Sb", "Sb", "Sb", "Sb", "Sb", "Sb", "Sb", "Sb", "Sb", "Sb", "Sb", "Sb", "Sb", "Sb", "Sb", "Sb", "Sb", "Sb", "Sb", "Sb", "Sb", "Sb", "Sb", "Sb", "Sb", "Sb", "Sb", "Sb", "Sb", "Sb", "Sb", "Sb", "Sb", "Sb", "Sb", "Sb", "Sb", "Sb", "Sb", "Sb", "Sb"], "positions_angstrom": [[1.916, 2.711, 5.626], [1.916, 8.132, 5.626], [1.916, 13.553, 5.626], [5.749, 2.711, 5.626], [5.749, 8.132, 5.626], [5.749, 13.553, 5.626], [0.002, 1.43, 5.5], [0.002, 6.851, 5.5], [0.002, 12.272, 5.5], [3.835, 1.43, 5.5], [3.835, 6.851, 5.5], [3.835, 12.272, 5.5], [0.0, 3.998, 5.504], [0.0, 9.419, 5.504], [0.0, 14.84, 5.504], [3.834, 3.998, 5.504], [3.834, 9.419, 5.504], [3.834, 14.84, 5.504], [0.001, -0.0, 7.311], [0.001, 5.421, 7.311], [0.001, 10.842, 7.311], [3.834, -0.0, 7.311], [3.834, 5.421, 7.311], [3.834, 10.842, 7.311], [1.917, 4.057, 7.382], [1.917, 9.478, 7.382], [1.917, 14.899, 7.382], [5.75, 4.057, 7.382], [5.75, 9.478, 7.382], [5.75, 14.899, 7.382], [1.917, 1.362, 7.381], [1.917, 6.783, 7.381], [1.917, 12.204, 7.381], [5.75, 1.362, 7.381], [5.75, 6.783, 7.381], [5.75, 12.204, 7.381], [1.917, 2.71, 9.304], [1.917, 8.132, 9.304], [1.917, 13.552, 9.304], [5.75, 2.71, 9.304], [5.75, 8.132, 9.304], [5.75, 13.552, 9.304], [0.0, 1.355, 9.305], [0.0, 6.776, 9.305], [0.0, 12.197, 9.305], [3.833, 1.355, 9.305], [3.833, 6.776, 9.305], [3.833, 12.197, 9.305], [0.0, 4.066, 9.305], [0.0, 9.487, 9.305], [0.0, 14.908, 9.305], [3.833, 4.066, 9.305], [3.833, 9.487, 9.305], [3.833, 14.908, 9.305], [7.668, 16.263, 11.302], [7.664, 5.42, 11.297], [7.664, 10.843, 11.297], [3.829, 16.263, 11.296], [3.833, 5.422, 11.3], [3.833, 10.841, 11.3], [1.921, 4.057, 11.235], [1.915, 9.486, 11.221], [1.91, 14.903, 11.224], [5.742, 4.065, 11.217], [5.748, 9.478, 11.232], [5.754, 14.903, 11.23], [1.91, 1.361, 11.224], [1.915, 6.778, 11.221], [1.92, 12.206, 11.235], [5.754, 1.36, 11.23], [5.748, 6.786, 11.233], [5.743, 12.199, 11.218], [1.915, 2.708, 12.997], [1.912, 8.132, 12.984], [1.916, 13.556, 12.997], [5.745, 2.715, 12.988], [5.751, 8.132, 13.001], [5.745, 13.549, 12.988], [7.648, 4.002, 13.108], [7.662, 9.424, 13.124], [7.679, 14.845, 13.14], [3.844, 4.004, 13.137], [3.829, 9.422, 13.124], [3.816, 14.845, 13.112], [7.679, 1.42, 13.14], [7.663, 6.84, 13.125], [7.648, 12.262, 13.109], [3.816, 1.42, 13.112], [3.829, 6.842, 13.125], [3.844, 12.261, 13.137], [1.481, 4.087, 16.251], [5.318, 2.026, 16.333], [1.487, 8.13, 16.362], [5.311, 6.067, 16.149], [1.481, 12.173, 16.251], [5.311, 10.193, 16.15], [1.475, 16.262, 16.1], [5.318, 14.234, 16.333], [6.642, 4.103, 17.792], [2.759, 1.998, 17.767], [6.57, 8.13, 17.749], [2.857, 6.075, 17.789], [6.643, 12.158, 17.793], [2.857, 10.186, 17.789], [6.71, 16.262, 17.78], [2.759, 14.263, 17.767], [4.328, 4.064, 20.216], [0.495, 2.031, 20.216], [4.328, 8.13, 20.216], [0.495, 6.097, 20.216], [4.328, 12.196, 20.216], [0.495, 10.163, 20.216], [4.328, 16.261, 20.216], [0.495, 14.228, 20.216], [1.772, 4.064, 21.726], [5.606, 2.031, 21.726], [1.772, 8.13, 21.726], [5.606, 6.097, 21.726], [1.772, 12.196, 21.726], [5.606, 10.163, 21.726], [1.772, 16.261, 21.726], [5.606, 14.228, 21.726], [6.883, 4.064, 23.998], [3.05, 2.031, 23.998], [6.883, 8.13, 23.998], [3.05, 6.097, 23.998], [6.883, 12.196, 23.998], [3.05, 10.163, 23.998], [6.883, 16.261, 23.998], [3.05, 14.228, 23.998], [4.328, 4.064, 25.508], [0.495, 2.031, 25.508], [4.328, 8.13, 25.508], [0.495, 6.097, 25.508], [4.328, 12.196, 25.508], [0.495, 10.163, 25.508], [4.328, 16.261, 25.508], [0.495, 14.228, 25.508]]}, "run_times": ["search of a film's placings with PET-MAD (138 atoms): 152 s on 16 vCPUs (AMD EPYC).", "r²SCAN+rVV10 relaxation of a slab, 3 runs (90 to 138 atoms): 556 to 7,424 s each on 16 vCPUs (AMD EPYC, Intel Xeon).", "r²SCAN+rVV10 relaxation of a slab, 2 runs (48 atoms): 46 to 83 s each on 16 vCPUs (AMD EPYC).", "r²SCAN+rVV10 levels of a slab (138 atoms): 1,261 s on 16 vCPUs (AMD EPYC)."]}